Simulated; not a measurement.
{"formula": "MgSi", "space_group": "P2_1/m", "property": "plasma frequency and Fermi velocity", "method": {"name": "r²SCAN", "program": "The DFT code and BoltzTraP2 26.3.1", "known_error": "In our tests on 28 metals, its plasma frequencies missed the measured ones by 13% in the median and were mostly too high, most of all in the magnets Fe and FeSn, at 1.7 and 2.6 times the measured."}, "notes": ["BoltzTraP2 interpolated the bands from 710 irreducible k-points. The sums over the Fermi surface are at 300 K, without spin–orbit coupling. The plasma frequency is Drude's, unscreened. All electrons are taken to have one mean free path λ, which isn't calculated. Correlations that make electrons heavier are left out."], "caution": "The crystal's structure or ground state is in some doubt; see the notes after the results.", "values": {"plasma_frequency_eV": 3.94, "rms_fermi_velocity_1e5_m_per_s": 7.55, "resistivity_times_mean_free_path_1e-16_ohm_m2": 26.1, "lowest_plasma_frequency_eV": 3.56, "highest_plasma_frequency_eV": 4.15, "resistivity_times_mean_free_path_along_best_axis_1e-16_ohm_m2": 23.3, "resistivity_times_mean_free_path_along_worst_axis_1e-16_ohm_m2": 31.6}, "structure": {"cell": {"a": 4.43, "b": 3.615, "c": 5.129, "beta": 111.95}, "sites": [["Mg", "2e", 0.1653, 0.25, 0.2813], ["Si", "2e", 0.3749, 0.25, 0.8468]], "relaxed_in": "r²SCAN", "starting_structure": "a calculated one from the Open Quantum Materials Database"}, "ground_state": {"method": "r²SCAN", "program": "dft", "energy_above_hull_meV_per_atom": 133, "magnetic_order": "none"}, "notes_on_the_results": {"notes": ["The plasma frequency is 4.15 eV at 3° from the normal to the ab plane, 4.08 along b and 3.56 at 3° from a, with a root mean square of 3.94. On their own k-mesh, these sums have 0.20 states per eV and atom at the Fermi level.", "The resistivity times λ is 23.3 × 10⁻¹⁶ Ω m² along b, 24.7 at 2° from the normal to the ab plane and 31.6 at 2° from a, with a harmonic mean of 26.1.", "The remaining notes are on the crystal's structure and ground state.", "Another structure of this formula, one built by analogy with a form of SrSi, in space group Pnma, lies 17 meV per atom below the crystal."]}, "run_times": {"this_property": ["r²SCAN single point with band energies, 2 runs (4 atoms, 576 k-points): 11 s (bands at 275 k-points) and 14 s (bands at 320 k-points) on 4 vCPUs (AMD EPYC).", "r²SCAN single point with band energies (4 atoms, 576 k-points, bands at 710 k-points): 6 s on 16 vCPUs (AMD EPYC).", "BoltzTraP2, band interpolation and Boltzmann transport, 2 runs (4 atoms): 9 s (3 bands, 275 irreducible k-points) and 12 s (4 bands, 710 irreducible k-points) on 4 vCPUs (AMD EPYC).", "Together these used 4.7 vCPU-minutes."]}}